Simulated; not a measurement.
{"formula": "Y5SnSe5", "space_group": "C2/m", "property": "electric field gradients and quadrupole couplings", "method": {"name": "r²SCAN+rVV10", "program": "dft", "known_error": "In our tests on 74 crystals, 83 quadrupole couplings of various elements lay typically 10% from the measured ones, and within 25% four times in five, though small ones can be far off."}, "notes": ["The gradients are for atoms at rest. Vzz is the tensor's principal value of largest size. A site's number counts its element's sites in the structure's order.", "Spin–orbit coupling is left out, which can move the gradients at and beside Sn. In our tests it moved some heavy elements' by next to nothing, and Bi's in Bi₂Se₃ by over half."], "caution": "Some of these results are doubtful; see the notes after them.", "structure": {"cell": {"a": 13.015, "b": 5.829, "c": 8.25, "beta": 108.36}, "sites": [["Y", "2a", 0, 0, 0], ["Y", "4i", 0.3329, 0, 0.6595], ["Y", "4i", 0.3358, 0, 0.1769], ["Sn", "2b", 0, 0.5, 0], ["Se", "2d", 0, 0.5, 0.5], ["Se", "4i", 0.1671, 0, 0.3349], ["Se", "4i", 0.1709, 0, 0.8378]], "relaxed_in": "r²SCAN+rVV10", "starting_structure": "a calculated one from the Alexandria database"}, "values": {"sites": {"Y1": {"Vzz_1e21_V_per_m2": -8.25, "asymmetry": 0.08}, "Y2": {"Vzz_1e21_V_per_m2": -4.27, "asymmetry": 0.37}, "Y3": {"Vzz_1e21_V_per_m2": -4.78, "asymmetry": 0.78}, "Sn": {"Vzz_1e21_V_per_m2": 1.99, "asymmetry": 0.71}, "Se1": {"Vzz_1e21_V_per_m2": -6.22, "asymmetry": 0.55, "Vzz_axis": "along b"}, "Se2": {"Vzz_1e21_V_per_m2": -3.05, "asymmetry": 0.15, "Vzz_axis": "towards a neighbouring Y"}, "Se3": {"Vzz_1e21_V_per_m2": -3.68, "asymmetry": 0.05, "Vzz_axis": "at 88° to its shortest bond (to Y)"}}}, "ground_state": {"method": "r²SCAN+rVV10", "program": "dft", "energy_above_hull_meV_per_atom": 11, "magnetic_order": "none"}, "notes_on_the_results": {"notes": ["By Löwdin's projections, Se1's p orbital along the axis of Vzz holds 1.66 electrons, and the two across it 1.55 each on average; Se2's p orbital along the axis of Vzz holds 1.59 electrons, and the two across it 1.56 each on average; Se3's p orbital along the axis of Vzz holds 1.61 electrons, and the two across it 1.57 each on average. These counts move charge from anions to cations, so they compare only between sites with like neighbours, and to about 0.03 electron. In our tests an imbalance of under 0.2 electron followed the gradient poorly.", "At Y1, Y2, Y3 and Sn, a coarser mesh of k-points may change the gradient by up to a quarter, or by 0.04 × 10²¹ V/m² where it is small."]}, "run_times": {"this_property": ["r²SCAN+rVV10 single point with electric field gradients, 2 runs (11 atoms): 15 s (288 k-points) and 24 s (648 k-points) on 16 vCPUs (AMD EPYC).", "r²SCAN+rVV10 single point (11 atoms, 288 k-points): 28 s on 16 vCPUs (AMD EPYC).", "Together these used 18 vCPU-minutes."]}}